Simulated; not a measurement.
{"formula": "Tl2HfSe3", "space_group": "P2_1/m", "property": "point defect", "of": {"defect": "Hf vacancy"}, "method": {"name": "HSE06 supercell at one k-point, with the atoms held where r²SCAN+rVV10 left them after a search in PBEsol, and corrected for its size", "program": "VASP 6.6.1, with our DFT code for the band gap and the permittivities, our DFT code for the step to the valence-band top, and pydefect 0.10.1 for the correction", "known_error": "This sort of defect wasn't checked systematically, but donors' levels deeper than 0.1 eV were 0.3 eV from measured ones on average, and anion vacancies' 0.5 eV. Any check of this hybrid's levels against measurement, here or in the notes, used r²SCAN's step from the supercell's highest filled level to the valence-band top. None was repeated with the hybrid's own step, which is used here. That step is calculated in our DFT code, and is taken to be the same in VASP."}, "notes": ["Charges from +2 to −4 were calculated, in a supercell of 48 atoms whose images lie 11.3 Å apart. There, at one mean-value k-point, away from Γ, VASP relaxed 40 defect structures with PBEsol, and then, with r²SCAN+rVV10, the best at each charge that the defect held. A relaxation stops, often at its first step in the second functional, once it is predicted to gain under 4 meV more in the first or 8 meV in the second, and that gain is counted. One that runs out of steps may have up to 50 meV left. The size correction (after Kumagai and Oba) uses a static permittivity of 21 to 29 by axis.", "At a charge of −2 or above, the vacancy's holes can bond the anions around it in many ways. So further starting structures brought those anions together, or moved one towards the empty site. The most promising new structures, if any, were also relaxed in r²SCAN+rVV10, and count where it finds them clearly lower. A still lower one isn't ruled out.", "Only the nearest neighbours are listed, so longer bonds may be left out.", "The remaining notes are on the crystal's structure and ground state.", "Without spin–orbit coupling, a narrow gap in r²SCAN+rVV10 of a compound of Sb, Te, Hg or Tl can be too wide as well as too narrow.", "With spin–orbit coupling a gap in r²SCAN+rVV10 is usually too narrow, so it needn't be nearer the real one than the gap without."], "values": {"host_band_gap_eV": 1.02, "stable_charges": [0, -4], "further_charges_may_be_stable": true, "transition_levels": [{"charges": "0/-4", "above_valence_band_eV": 0.22, "below_conduction_band_eV": 0.8}]}, "structure": {"cell": {"a": 8.146, "b": 3.882, "c": 10.623, "beta": 97.39}, "sites": [["Tl", "2e", 0.0639, 0.25, 0.1587], ["Tl", "2e", 0.7504, 0.25, 0.5038], ["Hf", "2e", 0.4101, 0.25, 0.8345], ["Se", "2e", 0.1307, 0.25, 0.69], ["Se", "2e", 0.4526, 0.25, 0.2891], ["Se", "2e", 0.6913, 0.25, 0.0139]], "relaxed_in": "r²SCAN+rVV10", "starting_structure": "a measured one from the Crystallography Open Database"}, "ground_state": {"method": "r²SCAN+rVV10", "program": "our DFT code", "energy_above_hull_meV_per_atom": 0, "magnetic_order": "none"}, "notes_on_the_results": {"notes": ["VASP then ran HSE06 on four of the defect's structures and on the perfect cell, with the atoms held. Those are the states that were stable in r²SCAN or might become so, and the hybrid hasn't tested any other charge. The valence-band top is the perfect cell's highest level, moved by HSE06's own step from its k-point to the true top, and the gap of 1.0 eV is HSE06's by our DFT code. These values leave out spin–orbit coupling, which narrows the ground state's gap by 0.13 eV. The step from the perfect cell's highest filled level to the valence-band top is 0.38 eV, by two HSE06 runs in our DFT code on r²SCAN+rVV10's structures: the perfect supercell at its one k-point, and the crystal's own cell on a k-mesh. Having only one k-point shifts that level, usually downwards through the exact exchange, and counting the step from it cancels that error.", "A hybrid can put a charge's structures and spins in another order than r²SCAN+rVV10 does, and tends to favour bonds between anions. So any other one that r²SCAN+rVV10 had relaxed was to be repeated too, if by r²SCAN+rVV10's differences of energy it would come within 0.2 eV of being stable in HSE06, or within 0.8 eV where it has more such bonds than r²SCAN+rVV10's choice. None came so near.", "As the Fermi level rises through the gap, the defect's charge goes from 0 to −4. (0/−4) lies 0.22 eV above the valence-band top and 0.80 eV below the conduction-band bottom. It takes more than one electron at once (negative U), and there the charge −1 lies 0.27 eV higher by a hydrogen-like estimate, −2 lies 0.07 eV higher and −3 lies 0.12 eV higher by a hydrogen-like estimate. No positive state was found to be stable in the gap.", "Counting from the valence-band top, the study from r²SCAN+rVV10's energies, in the same gap, has (0/−4) at 0.12 eV.", "At a charge of −4, its 6 nearest Se (at first 2.58 to 2.78 Å away) move by up to 0.5 Å outwards and 0.1 Å inwards. At a charge of 0, one Se atom nearby moves 2.3 Å, into the empty site, and then has 2 Se at 2.44 to 2.50 Å."]}, "run_times": {"this_property": ["Our DFT code, r²SCAN single point, 2 runs (12 atoms): 16 s (30 k-points) and 35 s (120 k-points) on 4 vCPUs (AMD EPYC).", "Our DFT code, r²SCAN single point with band energies (12 atoms, 72 k-points, bands at 137 k-points): 18 s on 16 vCPUs (AMD EPYC).", "Our DFT code, r²SCAN single point with band energies (12 atoms, 72 k-points, bands at 28 k-points): 30 s on 4 vCPUs (AMD EPYC).", "Our DFT code, HSE06 single point with band energies (12 atoms, 48 k-points, bands at 1 k-point): 3.3 min on 16 vCPUs (AMD EPYC).", "Our DFT code, r²SCAN single point with band energies (12 atoms, 70 k-points, bands at 4 k-points): 19 s on 4 vCPUs (AMD EPYC).", "Our DFT code, r²SCAN DFPT Γ-point phonons, permittivity and Born charges with their ground state (12 atoms, 72 k-points, 270-point k-mesh for the density and further k-points of its own for the field's response): 11 s on one H100 GPU.", "pydefect, finite-size charge corrections, 35 runs: 2 to 3 s each on 4 vCPUs, summing to 79 s.", "Our DFT code, HSE06 single point of the perfect supercell for the step to the valence-band top (48 atoms, 1 k-point): 13 s on 16 vCPUs (Intel Xeon).", "Our DFT code, HSE06 single point with band edges for the step to the valence-band top (12 atoms, 63 k-points): 18 s on 16 vCPUs (Intel Xeon).", "Its runs, timed or not, include those on the perfect crystal, and the semilocal search for the defect's structures."]}}